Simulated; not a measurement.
{"formula": "K2ScP2S7", "space_group": "P-1", "property": "relaxed structure and formation energy", "method": {"name": "r²SCAN+rVV10", "program": "dft"}, "notes": ["A learned potential took the relaxation's first steps, and DFT finished it. No distortion of lower symmetry was looked for, except any that an order of spins or orbitals brings, so the crystal may be unstable against one.", "The hull is built from a list of measured and predicted phases of these elements, in the same method. Most of those were relaxed by a learned potential and then loosely by DFT, which in a few left the potential's cell as it was.", "In our tests the cohesive energies of 22 transition metals missed by 0.4 eV per atom on average, and a compound carries its elements' errors in proportion.", "A label such as K1 counts that element's sites, in the structure's order.", "The gap in r²SCAN+rVV10 is typically 20 to 30% too narrow, by our tests."], "caution": "Some of these results are doubtful; see the notes after them.", "structure": {"cell": {"a": 6.434, "b": 8.708, "c": 11.736, "alpha": 79.66, "beta": 74.67, "gamma": 69.25}, "sites": [["K", "2i", 0.072, 0.1402, 0.3371], ["K", "2i", 0.1253, 0.2172, 0.9296], ["Sc", "2i", 0.3954, 0.5271, 0.3364], ["P", "2i", 0.307, 0.273, 0.5831], ["P", "2i", 0.4843, 0.6059, 0.9272], ["S", "2i", 0.0232, 0.2039, 0.6436], ["S", "2i", 0.2086, 0.4618, 0.1885], ["S", "2i", 0.2253, 0.5258, 0.5676], ["S", "2i", 0.2549, 0.5871, 0.8443], ["S", "2i", 0.3994, 0.8166, 0.9985], ["S", "2i", 0.4764, 0.2113, 0.4161], ["S", "2i", 0.4843, 0.8069, 0.2987]], "relaxed_in": "r²SCAN+rVV10", "before_relaxation": {"source": "a guess, made by putting other elements into another crystal's structure, and relaxing or resizing it with learned potentials", "space_group": "P1", "cell": {"a": 6.553, "b": 8.753, "c": 11.788, "alpha": 90.03, "beta": 106.11, "gamma": 90.13}, "sites": [["K", "1a", 0, 0, 0], ["K", "1a", 0.087, 0.4421, 0.1671], ["K", "1a", 0.2381, 0.8435, 0.4712], ["K", "1a", 0.8503, 0.5939, 0.7008], ["Sc", "1a", 0.3562, 0.1959, 0.751], ["Sc", "1a", 0.6922, 0.2438, 0.4155], ["P", "1a", 0.2794, 0.4215, 0.5121], ["P", "1a", 0.514, 0.3257, 0.024], ["P", "1a", 0.5723, 0.116, 0.1422], ["P", "1a", 0.8494, 0.0178, 0.6545], ["S", "1a", 0.1384, 0.9274, 0.7395], ["S", "1a", 0.209, 0.301, 0.9203], ["S", "1a", 0.3431, 0.192, 0.521], ["S", "1a", 0.3482, 0.4891, 0.6842], ["S", "1a", 0.3732, 0.1413, 0.2471], ["S", "1a", 0.4866, 0.512, 0.4289], ["S", "1a", 0.5256, 0.9314, 0.0422], ["S", "1a", 0.5701, 0.5104, 0.1239], ["S", "1a", 0.6321, 0.9569, 0.7408], ["S", "1a", 0.6958, 0.2943, 0.9108], ["S", "1a", 0.7498, 0.9508, 0.4823], ["S", "1a", 0.8687, 0.1464, 0.2543], ["S", "1a", 0.9063, 0.2475, 0.6464], ["S", "1a", 0.9768, 0.4822, 0.4244]]}}, "values": {"formation_energy_eV_per_atom": -1.13, "energy_above_hull_meV_per_atom": 0, "cohesive_energy_eV_per_atom": 4.02, "band_gap_eV": 2.43, "gap_is_direct": false, "least_direct_gap_eV": 2.48, "density_g_per_cm3": 2.3, "volume_Å3_per_atom": 24.6, "magnetic_order": "none", "dimensions_of_bonding": 3, "is_polar": false, "nearest_neighbours_Å": {"P–S": 1.99, "Sc–S": 2.59, "K–S": 3.08}, "neighbours": {"K1 and K2": "8 S at 3.08 to 3.65 Å [more S from 4.25 Å]", "Sc": "7 S at 2.59 to 2.86 Å", "P1": "4 S at 2.03 to 2.06 Å", "P2": "3 S (1 at 1.99, 1 at 2.03 and 1 at 2.04 Å) and 1 P at 2.27 Å", "S1": "1 P at 2.03 Å, 1 Sc at 2.86 Å (P–S–Sc 114°) and 3 K (1 at 3.22, 1 at 3.62 and 1 at 3.65 Å)", "S2, S6 and S7": "1 P at 2.03 to 2.05 Å, 1 Sc at 2.59 to 2.65 Å (P–S–Sc 90 to 92°) and 2 K at 3.13 to 3.55 Å", "S3": "1 P at 2.06 Å, 2 Sc at 2.64 and 2.81 Å and 1 K at 3.08 Å", "S4": "1 P at 2.04 Å, 1 Sc at 2.68 Å (P–S–Sc 88°) and 3 K (1 at 3.34, 1 at 3.41 and 1 at 3.52 Å)", "S5": "1 P at 1.99 Å and 3 K (1 at 3.29 and 2 at 3.36 Å)"}, "shortest_distances_of_other_pairs_Å": {"K–P": 3.71}, "lowest_mixture_of_other_formulas": [{"formula": "KScP2S7", "space_group": "C2", "share_of_atoms": 0.458, "formation_energy_eV_per_atom": -0.978, "structure_is_from": "OQMD"}, {"formula": "K4P2S6", "space_group": "P2_1/c", "share_of_atoms": 0.333, "formation_energy_eV_per_atom": -1.123, "structure_is_from": "the Materials Project"}, {"formula": "KScP2S6", "space_group": "Fdd2", "share_of_atoms": 0.139, "formation_energy_eV_per_atom": -1.04, "structure_is_by_analogy": true}, {"formula": "Sc2S3", "space_group": "Fddd", "share_of_atoms": 0.069, "formation_energy_eV_per_atom": -2.215, "structure_is_from": "the Materials Project"}], "energy_above_that_mixture_meV_per_atom": -9}, "notes_on_the_results": {"notes": ["The crystal's relaxation moved far from the starting structure.", "The crystal's relaxation began in space group P1 with 24 atoms in the primitive cell, and ended within 0.03 Å of the higher symmetry of space group P-1.", "Through its 7 S, Sc shares edges with 1 Sc and 3 P, and a corner with 1 P. Through its 4 S, P1 shares edges with 2 Sc, and a corner with 1 Sc. Through its 3 S, P2 shares an edge with 1 Sc. That count leaves out K.", "The formation energy is relative to bcc K, hcp Sc (ferromagnetic in r²SCAN+rVV10, unlike the real metal; the moments lower that metal by about 40 meV per Sc atom), black P (measured enthalpies usually start from red P or else from white P, which lies higher) and orthorhombic S₈.", "No other structure of this formula was found to lie lower.", "No moments survive from a start with parallel spins.", "The band gap is indirect, from a point near k = (0.12, 0.19, −0.27) to a point near k = (0.1, 0.33, 0.43). At their nearest, the two edges' k-points lie 0.21 Å⁻¹ apart. The least direct gap lies at a point near k = (0.11, 0.3, 0.55). Here k is in the reciprocal axes of the conventional cell."], "on_the_method": {"known_error": "On compounds with a large volume per atom in our tests, it missed measured formation enthalpies by 0.06 eV per atom and volumes by 1.7% on average. Its competing phases and elements may have used any of our builds. Put on one zero, their energies agreed within 0.13 meV per atom in nine of ten, but about one magnetic run in fifty ended in another state."}}, "run_times": {"relaxation_and_ground_state": ["The learned potential PET-MAD, first guess at the structure, which DFT may not use (24 atoms): 18 s on 4 vCPUs (AMD EPYC).", "r²SCAN+rVV10 single point, 2 runs (24 atoms): 8 s (16 k-points, spin-polarised) and 13 s (80 k-points) on 16 vCPUs (AMD EPYC).", "r²SCAN+rVV10 relaxation, 2 runs (24 atoms): 14 s (18 k-points, 5 steps) and 40 s (16 k-points, 19 steps) on 16 vCPUs.", "r²SCAN+rVV10 single point with band energies, 3 runs (24 atoms, 18 k-points): from 8 s (bands at 30 k-points) to 22 s (bands at 39 k-points) on 16 vCPUs, summing to 43 s.", "Together these used 33 vCPU-minutes."]}}